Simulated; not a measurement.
{"formula": "SrZrSi2O7", "space_group": "P2_1/c", "property": "Seebeck coefficient against doping and temperature", "of": {"carriers": "holes"}, "method": {"name": "Boltzmann equation at a constant relaxation time, on r²SCAN's bands with spin–orbit coupling", "program": "The DFT code and BoltzTraP2 26.3.1", "known_error": "In our only tests with gaps over 1 eV in r²SCAN, on three oxides and TiCoSb, whose gaps reach 2.2 eV, it fell short of all 14 measured coefficients, typically by a third. Our checks add no k-points between the lines that a note describes, so a value can occasionally be off by several times what they show, above all where many bands cross near an edge, as in a supercell."}, "notes": ["Each mass is that of one parabolic band with as many holes and the same conductivity or Seebeck coefficient.", "While one sign of carrier conducts, the coefficient depends on how the relaxation time changes with energy, and not on its length. The second set of values has scattering in proportion to the density of states, which in doped crystals missed measurements by more, nearly always falling short, and sometimes had the wrong sign.", "Doping only moves the Fermi level in the static crystal's bands, which is crude at 10²¹ per cm³. Phonon drag and polarons are left out, and whether the crystal can be so doped or so heated isn't calculated.", "The remaining notes are on the crystal's structure and ground state.", "The gap in r²SCAN is typically 20 to 30% too narrow, by our tests."], "caution": "Some of these results are doubtful; see the notes after them.", "values": {"net_doping_per_cm3": [1e+18, 1e+19, 1e+20, 1e+21], "seebeck_coefficient_microvolt_per_K": {"300 K": [687, 489, 292, 106], "600 K": [760, 562, 364, 170], "900 K": [804, 605, 407, 212]}, "seebeck_coefficient_with_scattering_by_density_of_states_microvolt_per_K": {"300 K": [648, 450, 252, 65], "600 K": [724, 525, 327, 134], "900 K": [772, 573, 375, 180]}, "seebeck_coefficient_by_axis_microvolt_per_K": {"best conducting": {"300 K": [688, 490, 292, 102], "600 K": [751, 553, 354, 157], "900 K": [789, 590, 392, 194]}, "second": {"300 K": [681, 483, 286, 107], "600 K": [762, 563, 366, 174], "900 K": [805, 606, 408, 213]}, "third": {"300 K": [746, 549, 357, 209], "600 K": [870, 672, 474, 279], "900 K": [905, 707, 508, 309]}}, "conductivity_over_relaxation_time_1e18_per_ohm_m_s": {"300 K": [0.0047, 0.047, 0.45, 3.5], "600 K": [0.0027, 0.027, 0.26, 2.3], "900 K": [0.0018, 0.018, 0.18, 1.6]}, "conductivity_over_relaxation_time_by_axis_1e18_per_ohm_m_s": {"best conducting": {"300 K": [0.0089, 0.089, 0.87, 6.7], "600 K": [0.005, 0.05, 0.49, 4.1], "900 K": [0.0032, 0.032, 0.32, 2.8]}, "second": {"300 K": [0.0048, 0.048, 0.46, 3.4], "600 K": [0.0027, 0.027, 0.27, 2.3], "900 K": [0.0019, 0.019, 0.19, 1.7]}, "third": {"300 K": [0.00033, 0.0032, 0.032, 0.32], "600 K": [0.0004, 0.004, 0.04, 0.42], "900 K": [0.00045, 0.0045, 0.045, 0.46]}}, "fermi_level_below_the_valence_band_top_eV": {"300 K": [-0.16, -0.1, -0.04, 0.04], "600 K": [-0.37, -0.25, -0.13, 0.0], "900 K": [-0.6, -0.42, -0.25, -0.06]}, "conductivity_mass_in_electron_masses": {"300 K": [6.0, 6.0, 6.2, 8.2], "600 K": [10, 10, 11, 13], "900 K": [15, 15, 15, 17]}, "seebeck_mass_in_electron_masses": {"300 K": [4.5, 4.5, 4.4, 3.9], "600 K": [4.0, 4.0, 3.9, 3.7], "900 K": [3.7, 3.7, 3.7, 3.5]}, "highest_power_factor_over_relaxation_time_1e10_W_per_m_K2_s": {"300 K": 5.2, "600 K": 6.6, "900 K": 7.3}, "doping_at_that_power_factor_per_cm3": {"300 K": 4e+20, "600 K": 8e+20, "900 K": 1e+21}, "seebeck_coefficient_at_that_power_factor_microvolt_per_K": {"300 K": 184, "600 K": 189, "900 K": 212}, "gap_of_these_bands_eV": 5.52}, "structure": {"cell": {"a": 7.782, "b": 8.085, "c": 10.087, "beta": 111.87}, "sites": [["Sr", "4e", 0.2168, 0.0181, 0.2052], ["Zr", "4e", 0.2437, 0.0112, 0.7543], ["Si", "4e", 0.1754, 0.7139, 0.9599], ["Si", "4e", 0.4353, 0.2477, 0.5421], ["O", "4e", 0.0251, 0.5921, 0.8498], ["O", "4e", 0.1317, 0.5944, 0.406], ["O", "4e", 0.196, 0.7053, 0.1251], ["O", "4e", 0.3103, 0.2301, 0.8752], ["O", "4e", 0.3285, 0.1345, 0.6176], ["O", "4e", 0.3678, 0.6553, 0.9384], ["O", "4e", 0.4884, 0.079, 0.1296]], "relaxed_in": "r²SCAN", "starting_structure": "a measured one from the Crystallography Open Database"}, "ground_state": {"method": "r²SCAN", "program": "dft", "energy_above_hull_meV_per_atom": 9, "magnetic_order": "none"}, "notes_on_the_results": {"notes": ["The holes are so heavy that they may hop rather than move in bands, which the calculation assumes.", "The bands have a gap of 5.52 eV, against a gap of 5.53 eV without spin–orbit coupling.", "Within 0.3 eV of their top, the valence bands have maxima at Γ (one valley), at the zone-boundary point k = (0.5, 0.5, 0) (one valley, 0.09 eV lower), at the zone-boundary point k = (0.5, 0.5, −0.5) (one valley, 0.16 eV lower), at the zone-boundary point k = (0, 0.5, 0.5) (one valley, 0.17 eV lower) and further off at other points. Here k is in the reciprocal axes of the conventional cell. Valleys with a barrier of under 15 meV between them count as one. Where two bands cross, the interpolation can make the crossing look like a valley.", "The sums count the calculated bands' states within 1.2 eV of the band edges, with BoltzTraP2's limit on the Fermi function's argument (fd._FD_XMAX) set to 60. For the second set, our script finds the mean squared velocity at each energy in bins of 0.005 meV, on up to eight randomly shifted k-meshes.", "BoltzTraP2 interpolated the bands from 179 k-points that symmetry leaves distinct, and misses further points near the edges by about 1 meV. The crystal's lattice planes lie up to 9.4 Å apart, so each k-point near a band edge was put on a line of 12 across the zone, at right angles to those planes. As a check, the sums were repeated with lines of half as many, and with a Fourier series that is smoother from one line to the next, each time with other random shifts. That changes the given tables of Seebeck coefficients and conductivities by 5% or less, with a coefficient's size taken as at least 86 μV/K and at most 500.", "The values without an axis are for grains of all orientations side by side. In so low a symmetry the axes are the conductivity's principal ones, which are found anew at each doping and temperature. It can conduct under 5% as well along the third as it does at best, so the coefficient there is of little use.", "The highest power factor is sought among the dopings of 10¹⁷ to 10²¹ per cm³ that give the coefficient the carriers' own sign, and leave the Fermi level within 0.5 eV of the gap. At 900 K it is still rising at one of those limits."]}, "run_times": {"this_property": ["r²SCAN+SOC single point with band energies, 2 runs (44 atoms, 3×3×3 k-mesh): 49 s (bands at 26 k-points) and 60 s (bands at 37 k-points) on 16 vCPUs (AMD EPYC).", "r²SCAN+SOC single point with band energies, 2 runs (44 atoms, 3×3×3 k-mesh, bands at 73 k-points): 2.6 min each on 16 vCPUs (Intel Xeon).", "BoltzTraP2, band interpolation and Boltzmann transport, 3 runs (44 atoms, 37 bands): from 21 s (92 irreducible k-points) to 22 s (179 irreducible k-points) on 4 vCPUs (AMD EPYC), summing to 64 s.", "BoltzTraP2, band interpolation and search for valleys (44 atoms, 37 bands, 39 irreducible k-points): 2 s on 4 vCPUs (AMD EPYC).", "Together these used 2.0 vCPU-hours."]}}